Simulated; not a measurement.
{"material": "amorphous LaTaO₄ on Si", "family": "amorphous insulators on silicon, germanium and other cubic channels", "design": {"channel": "Si", "host": "La", "guest": "Ta", "share": 0.5, "nitrogen": 0}, "what": "one cell of amorphous LaTaO₄", "formula": "La16Ta16O64", "method": "Quenched from the melt with the learned potential PET-MAD, which also gave the vibrations, and relaxed with its cell in r²SCAN (our DFT code). The gap with vibrations is from one snapshot, so its difference from the gap at rest is noisy. A gap is at Γ. It passes over one filled level for every 20 anions, and up to as many empty ones that are spread over fewer than ten atoms. The optical permittivity is from r²SCAN in VASP.", "check_against_measurements": {"summary": "This method failed its check, against internal photoemission from one group on 12 channels and photoemission from seven groups on silicon. Between channels, a change in the insulator's conduction edge over the channel's valence edge was 0.68 eV off (root mean square), where 0.5 was allowed and predicting no change gives 0.70. A change of insulator was 0.69 eV off for electrons, against 0.64, and 0.87 for holes, against 0.92. Without silica, both were about twice as far off as predicting no change. Against internal photoemission, the conduction edges of insulators other than silica lay 0.5 eV too low on silicon, on average, and 0.5 eV too high on germanium. Barriers for holes were 0.7 eV too high on average, and Al₂O₃'s and HfO₂'s on silicon 0.9 to 2.3 eV too high. Nine of the alloy channels weren't compared, SiGe among them. The channel's gap, which the barrier for electrons subtracts, is unchecked, as are the density, the permittivity and the bonds.", "properties": {}}, "caveats": ["By our own rule, a cell is partly crystallised if its cations' strongest Bragg peak is over half a perfect crystal's. Glassy ones have 0.15 to 0.4 of it, and some lie between.", "The hybrid's gaps of these glasses can miss those of real films by about 2 eV either way. Silica's is 9.9 eV against a measured 8.9 (Afanas'ev and Stesmans, 2000)."], "quench_ps": 13.8, "partly_crystallised": false, "density_g_cm3": 6.983, "optical_permittivity_zz": 4.051, "gap_ev": {"r2scan": 3.928, "hse06": 4.958, "dielectric_dependent_pbe0": 5.69, "dielectric_dependent_pbe0_with_vibrations": 5.764}, "cations": {"La": {"anions_around": 7.438, "median_bond_angstrom": 2.512}, "Ta": {"anions_around": 5.5, "median_bond_angstrom": 1.941}}, "largest_force_left_ev_angstrom": 0.038, "structure_from_learned_potential": {"lattice_angstrom": [[11.352, 0.0, 0.0], [0.0, 11.352, 0.0], [0.0, 0.0, 11.352]], "sites_fractional": [["La", 0.1161, 0.1176, 0.0004], ["O", 0.2064, 0.3031, 0.9464], ["O", 0.7829, 0.6446, 0.2772], ["O", 0.9988, 0.4074, 0.6573], ["La", 0.8705, 0.9555, 0.6051], ["Ta", 0.8592, 0.703, 0.41], ["Ta", 0.9317, 0.8458, 0.9545], ["Ta", 0.7583, 0.4532, 0.9809], ["O", 0.3152, 0.0828, 0.0944], ["O", 0.459, 0.1221, 0.2861], ["O", 0.8541, 0.1536, 0.688], ["Ta", 0.6769, 0.782, 0.8357], ["O", 0.6776, 0.0352, 0.5345], ["O", 0.2302, 0.7769, 0.7783], ["O", 0.5488, 0.0395, 0.0356], ["Ta", 0.3194, 0.3107, 0.8237], ["Ta", 0.3912, 0.0218, 0.9234], ["O", 0.2463, 0.2498, 0.6938], ["La", 0.0611, 0.4635, 0.8924], ["O", 0.7931, 0.1078, 0.013], ["O", 0.9789, 0.0696, 0.4755], ["O", 0.5229, 0.859, 0.5652], ["O", 0.7231, 0.3934, 0.6348], ["O", 0.4672, 0.9643, 0.7903], ["O", 0.5558, 0.7322, 0.9352], ["La", 0.9751, 0.5305, 0.2362], ["O", 0.4653, 0.3699, 0.7322], ["O", 0.3763, 0.6026, 0.1886], ["Ta", 0.8545, 0.153, 0.8521], ["La", 0.6072, 0.9337, 0.3657], ["La", 0.4934, 0.2515, 0.0979], ["O", 0.8188, 0.8738, 0.4044], ["O", 0.6693, 0.3562, 0.0994], ["O", 0.4025, 0.8841, 0.3014], ["La", 0.5935, 0.6603, 0.1718], ["La", 0.1837, 0.4492, 0.5761], ["O", 0.2341, 0.0888, 0.3657], ["La", 0.2384, 0.6999, 0.328], ["O", 0.2073, 0.7131, 0.5272], ["O", 0.8442, 0.7439, 0.8293], ["La", 0.9031, 0.2921, 0.5247], ["O", 0.9137, 0.5505, 0.4599], ["O", 0.0671, 0.6183, 0.7234], ["O", 0.272, 0.6284, 0.9725], ["O", 0.3355, 0.3515, 0.1853], ["Ta", 0.5561, 0.6981, 0.543], ["Ta", 0.2035, 0.7768, 0.9368], ["O", 0.6248, 0.4663, 0.8609], ["O", 0.9033, 0.8905, 0.1086], ["O", 0.7374, 0.2784, 0.8727], ["O", 0.5995, 0.1668, 0.7204], ["O", 0.6368, 0.8537, 0.1784], ["Ta", 0.3065, 0.001, 0.2452], ["O", 0.7378, 0.6002, 0.0405], ["Ta", 0.6952, 0.9838, 0.0871], ["La", 0.9852, 0.9587, 0.2933], ["O", 0.0101, 0.7355, 0.3265], ["O", 0.731, 0.0606, 0.2331], ["O", 0.9505, 0.7572, 0.5754], ["O", 0.0389, 0.707, 0.9657], ["O", 0.5394, 0.7016, 0.3797], ["O", 0.1617, 0.5119, 0.3544], ["O", 0.9, 0.4078, 0.0697], ["O", 0.9824, 0.2384, 0.8922], ["O", 0.5956, 0.2765, 0.4289], ["Ta", 0.5625, 0.0205, 0.6518], ["O", 0.1804, 0.8962, 0.2247], ["La", 0.8585, 0.5714, 0.6687], ["La", 0.1593, 0.2949, 0.3017], ["La", 0.1781, 0.0969, 0.5731], ["O", 0.0874, 0.9262, 0.6548], ["La", 0.8373, 0.2414, 0.1828], ["O", 0.4321, 0.1977, 0.9073], ["O", 0.1384, 0.4834, 0.1044], ["O", 0.4339, 0.0904, 0.5529], ["Ta", 0.454, 0.2092, 0.4307], ["O", 0.9176, 0.9899, 0.8541], ["O", 0.2541, 0.0619, 0.8519], ["Ta", 0.1073, 0.759, 0.6446], ["O", 0.0317, 0.144, 0.1861], ["O", 0.3317, 0.8718, 0.9902], ["O", 0.3359, 0.3185, 0.4432], ["O", 0.4114, 0.4336, 0.9769], ["O", 0.866, 0.4888, 0.8564], ["O", 0.6822, 0.9181, 0.7367], ["La", 0.4439, 0.5836, 0.8143], ["O", 0.4371, 0.6026, 0.6], ["O", 0.0944, 0.9113, 0.9636], ["Ta", 0.6284, 0.334, 0.7496], ["O", 0.6254, 0.6741, 0.7187], ["O", 0.7465, 0.8776, 0.9654], ["O", 0.1066, 0.2747, 0.4941], ["O", 0.9444, 0.3448, 0.3165], ["O", 0.2602, 0.4655, 0.7828], ["Ta", 0.3045, 0.4886, 0.095], ["O", 0.7259, 0.6797, 0.5239]]}, "structure_after_r2scan": {"lattice_angstrom": [[10.825, -0.365, 0.092], [-0.365, 11.433, 0.362], [0.092, 0.362, 11.827]], "sites_fractional": [["La", 0.1109, 0.1092, 0.0183], ["O", 0.2454, 0.2872, 0.969], ["O", 0.767, 0.6428, 0.2835], ["O", 0.0023, 0.4238, 0.6533], ["La", 0.8787, 0.9533, 0.5988], ["Ta", 0.8515, 0.6877, 0.4108], ["Ta", 0.9278, 0.8426, 0.9539], ["Ta", 0.7553, 0.4338, 0.9853], ["O", 0.3313, 0.088, 0.092], ["O", 0.4697, 0.1583, 0.2736], ["O", 0.8743, 0.1531, 0.6811], ["Ta", 0.6718, 0.7841, 0.8302], ["O", 0.6778, 0.0175, 0.5238], ["O", 0.2376, 0.7877, 0.7764], ["O", 0.565, 0.0276, 0.0253], ["Ta", 0.311, 0.2666, 0.8199], ["Ta", 0.4154, 0.0265, 0.9287], ["O", 0.2285, 0.2378, 0.6856], ["La", 0.0646, 0.4499, 0.8953], ["O", 0.8226, 0.0985, 0.0108], ["O", 0.9855, 0.0667, 0.4609], ["O", 0.4952, 0.8488, 0.5882], ["O", 0.7123, 0.3915, 0.6547], ["O", 0.4697, 0.9737, 0.7937], ["O", 0.5477, 0.7181, 0.9334], ["La", 0.9594, 0.5564, 0.1908], ["O", 0.4506, 0.3549, 0.7354], ["O", 0.3709, 0.6666, 0.1821], ["Ta", 0.8703, 0.1467, 0.8396], ["La", 0.6185, 0.8971, 0.3667], ["La", 0.4536, 0.2879, 0.0847], ["O", 0.826, 0.8607, 0.4109], ["O", 0.6598, 0.3333, 0.1038], ["O", 0.4051, 0.9155, 0.3219], ["La", 0.5848, 0.6569, 0.135], ["La", 0.207, 0.4429, 0.5976], ["O", 0.2312, 0.1153, 0.3481], ["La", 0.2543, 0.7306, 0.3339], ["O", 0.2011, 0.6874, 0.5339], ["O", 0.8403, 0.7447, 0.8325], ["La", 0.8892, 0.3252, 0.5216], ["O", 0.8788, 0.5393, 0.4807], ["O", 0.0601, 0.631, 0.7504], ["O", 0.2634, 0.6286, 0.9703], ["O", 0.3183, 0.3803, 0.2008], ["Ta", 0.5226, 0.6898, 0.5608], ["Ta", 0.2038, 0.7782, 0.9284], ["O", 0.6071, 0.4281, 0.8837], ["O", 0.9021, 0.8944, 0.1013], ["O", 0.7414, 0.2518, 0.8667], ["O", 0.5976, 0.1606, 0.6918], ["O", 0.6289, 0.8454, 0.1789], ["Ta", 0.3179, 0.0292, 0.2487], ["O", 0.7605, 0.5749, 0.0538], ["Ta", 0.7155, 0.9747, 0.0862], ["La", 0.9789, 0.9648, 0.2931], ["O", 0.0051, 0.7252, 0.3282], ["O", 0.7521, 0.0345, 0.2333], ["O", 0.949, 0.748, 0.5797], ["O", 0.03, 0.7086, 0.9877], ["O", 0.4695, 0.7009, 0.413], ["O", 0.1763, 0.5501, 0.2706], ["O", 0.8972, 0.3773, 0.0585], ["O", 0.0134, 0.2291, 0.8756], ["O", 0.6673, 0.2642, 0.4073], ["Ta", 0.5548, 0.0087, 0.6374], ["O", 0.1833, 0.9192, 0.2272], ["La", 0.8478, 0.5739, 0.6814], ["La", 0.1358, 0.3082, 0.2923], ["La", 0.1824, 0.1099, 0.5477], ["O", 0.106, 0.9228, 0.6297], ["La", 0.8118, 0.2414, 0.2081], ["O", 0.4674, 0.2022, 0.8947], ["O", 0.1201, 0.4742, 0.0847], ["O", 0.4398, 0.0866, 0.5305], ["Ta", 0.5018, 0.2145, 0.42], ["O", 0.9147, 0.9834, 0.8455], ["O", 0.2681, 0.0917, 0.8654], ["Ta", 0.1131, 0.7541, 0.6449], ["O", 0.0216, 0.1555, 0.1907], ["O", 0.333, 0.8771, 0.9849], ["O", 0.4002, 0.327, 0.4471], ["O", 0.4405, 0.4993, 0.0461], ["O", 0.8592, 0.4793, 0.8578], ["O", 0.6832, 0.9198, 0.7298], ["La", 0.4392, 0.558, 0.8393], ["O", 0.4103, 0.5801, 0.6338], ["O", 0.0978, 0.9129, 0.9444], ["Ta", 0.6158, 0.3076, 0.7627], ["O", 0.6194, 0.6699, 0.7278], ["O", 0.7375, 0.8618, 0.9682], ["O", 0.1101, 0.3008, 0.4838], ["O", 0.9331, 0.3755, 0.3031], ["O", 0.2509, 0.4316, 0.7951], ["Ta", 0.2835, 0.5292, 0.1285], ["O", 0.6927, 0.6848, 0.5161]]}, "run_times": ["r²SCAN and HSE06 on the channel's crystal in our DFT code (8 atoms): 26 s on 16 vCPUs (Intel Xeon).", "melt, quench and vibrations of the glass with PET-MAD, 6 runs (96 atoms): 707 to 2,110 s each on 4 vCPUs (AMD EPYC, Intel Xeon).", "r²SCAN relaxation of the glass in our DFT code, 6 runs (96 atoms): 249 to 568 s each on 16 vCPUs (AMD EPYC).", "levels of the glass in our DFT code, once with HSE06 and twice with dielectric-dependent PBE0, 6 runs (96 atoms): 239 to 573 s each on 16 vCPUs (AMD EPYC, Intel Xeon).", "melt and quench of the insulator on the channel with PET-MAD, 10 runs (206 atoms): 487 to 2,419 s each on 16 vCPUs (AMD EPYC, Intel Xeon).", "r²SCAN relaxation of the stack in our DFT code, 10 runs (206 atoms): 146 to 783 s each on 16 vCPUs (AMD EPYC, Intel Xeon)."]}